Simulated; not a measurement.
{"formula": "CuScS2", "space_group": "P3m1", "property": "elastic stiffness", "method": {"name": "r²SCAN, from the stresses under strains of about 1% with the atoms relaxed, at 0 K", "program": "dft", "known_error": "In our tests of r²SCAN on semiconductors and insulators without moments, the bulk modulus was typically 6% from the measured one (167 crystals), and the shear modulus 4%, mostly too high (57)."}, "notes": ["The constants are the independent ones, in Voigt's notation, with x along a and y in the plane of a and b.", "The first three moduli are a polycrystal's, as Hill's means of Reuss's and Voigt's bounds, and they give the sound speeds and the Debye temperature. The hydrostatic bulk modulus is a single crystal's, in the limit of zero pressure. The minimum conductivity is Cahill's estimate of what vibrations alone would carry in the same solid fully disordered, at high temperature, and isn't the crystal's.", "An elastically stable crystal can still have unstable vibrations.", "The remaining notes are on the crystal's structure and ground state.", "r²SCAN puts Cu's and Ag's filled d levels too high, so such a compound's gap is typically 0.6 to 1.1 eV too narrow, and can close."], "values": {"bulk_modulus_GPa": 90.9, "shear_modulus_GPa": 41.0, "young_modulus_GPa": 107, "poisson_ratio": 0.3, "elastically_stable": true, "elastic_constants_GPa": {"C11": 159, "C12": 59.9, "C13": 55.4, "C33": 158, "C44": 31.2, "C14": 7.7}, "density_g_per_cm3": 3.96, "hydrostatic_bulk_modulus_GPa": 90.9, "bulk_modulus_bounds_GPa": [90.9, 90.9], "shear_modulus_bounds_GPa": [39.1, 42.8], "universal_anisotropy_index": 0.47, "bulk_over_shear_modulus": 2.22, "young_moduli_along_x_y_z_GPa": [125, 125, 130], "linear_compressibilities_along_x_y_z_per_TPa": [3.61, 3.61, 3.79], "longitudinal_sound_speed_km_per_s": 6.06, "transverse_sound_speed_km_per_s": 3.22, "mean_sound_speed_km_per_s": 3.6, "debye_temperature_K": 408, "minimum_lattice_thermal_conductivity_W_per_m_K": 1.0}, "structure": {"cell": {"a": 3.734, "c": 5.998}, "sites": [["Cu", "1a", 0, 0, 0], ["Sc", "1b", "1/3", "2/3", 0.3988], ["S", "1a", 0, 0, 0.6232], ["S", "1c", "2/3", "1/3", 0.1401]], "relaxed_in": "r²SCAN", "starting_structure": "a measured one from the Crystallography Open Database"}, "ground_state": {"method": "r²SCAN", "program": "dft", "energy_above_hull_meV_per_atom": 0, "magnetic_order": "none"}, "run_times": {"this_property": ["r²SCAN relaxation in a fixed cell for the elastic constants, 5 runs (4 atoms, 288 k-points): from 12 s (4 steps) to 39 s (6 steps) on 4 vCPUs (AMD EPYC), summing to 2.5 min."]}}